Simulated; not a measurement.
{"material": "amorphous Si₄₆H₂₈N₂₆ at 2.117 g/cm³", "family": "covalent amorphous films", "design": {"base": "Si", "second": "N", "second_percent": 26, "third": "H", "third_percent": 28, "fourth": null, "fourth_percent": 0, "packing": 86}, "nominal_atomic_percent": {"H": 28.0, "N": 26.0, "Si": 46.0}, "method": "One cell of this glass, which learned potentials quenched from the melt and DFT then relaxed. One cell's values scatter about the glass's. Springs hindered gas molecules from forming while it was hot, and where there is Si they also hinder any O from bonding to C or H. The density is an input. So fast a quench leaves far more dangling bonds than a real film has, and the composition may really crystallise or unmix. VASP then calculated the cells in r²SCAN+rVV10 at one k-point, without spin. A cell counts as relaxed if no force is over 0.15 eV/Å. A learned potential proposes how the ions follow a strain or a field, and directions in which it slides are pinned. That can leave one cell's modulus a fifth too high. The moduli are Voigt's averages, an upper bound. Neighbours are counted within 0.4 Å of the sum of their covalent radii but not across four-membered rings, and their means are over the atoms other than hydrogen. The mean bond length averages each kind of bond's median, and leaves out bonds to hydrogen. The formation energy is from the elements' crystals and molecules, whose runs had their own cutoff and k-meshes, with no correction. The electrons' responses are plain r²SCAN's. The spectrum is of independent electrons on a finer mesh, with the empty bands raised by HSE06's shift. The index is at 633 nm, from ε∞ in a finite field, with that spectrum's dispersion. A defect's absorption can pull a cell's index below √ε∞.", "check_against_measurements": {"summary": "Against measurements on deposited films, at their measured densities, this method's mean error, and its root-mean-square error in a change, were: Young's modulus 15% high and 31% (9 cases, and 4 with no value); index 31% high and 76% (10 cases, and 7 with no value); dielectric constant κ 4% low and 23% (13 cases, and 1 with no value). Over amorphous materials of all sorts, they were 1% high and 2% for 50 bond lengths, and 1% high and 13% for 53 coordination numbers. The index did no better than predicting no change. No formation energy or thermal conductivity was compared.", "properties": {"Young's modulus": {"bar": "missed, with an error in a change of 31%, against a bar of 22% and 143% for predicting no change", "least_change_taken_as_resolved": "37%"}, "dielectric constant κ": {"bar": "missed, with an error in a change of 23%, against a bar of 15% and 40% for predicting no change", "least_change_taken_as_resolved": "27%"}, "mean bond length": {"bar": "missed, with an error in a change of 2.7% among films, against a bar of 2% and 22% for predicting no change", "least_change_taken_as_resolved": "4%"}, "mean coordination number": {"bar": "missed, with an error in a change of 13% (15% among films), against a bar of 10% and 69% for predicting no change", "least_change_taken_as_resolved": "17%"}}, "failed": {"refractive index": "an error in a change of 76%, against a bar of 3.5% and 18% for predicting no change"}}, "atoms_in_the_cell": {"H": 36, "N": 32, "Si": 58}, "density_g_per_cm3": 2.117, "youngs_modulus_gpa": 90.992, "mean_coordination": 3.633, "mean_bond_length_angstrom": 1.97, "formation_energy_ev_per_atom": -0.361, "pressure_gpa": 0.115, "static_dielectric_constant": 8.724, "refractive_index": 2.615, "bulk_modulus_gpa": 57.937, "shear_modulus_gpa": 36.742, "electronic_dielectric_constant": 5.897, "hse06_gap_between_levels_at_gamma_ev": 1.032, "failures": [], "structure_from_the_learned_potential": {"cubic_cell_side_angstrom": 11.835, "positions_angstrom": {"H": [[10.994, 1.342, 8.226], [5.123, 3.552, 10.327], [8.952, 7.613, 0.573], [2.634, 9.178, 7.322], [0.313, 11.101, 6.344], [11.731, 10.106, 8.012], [10.933, 5.028, 7.926], [3.765, 5.029, 9.394], [4.65, 3.321, 2.482], [11.708, 3.14, 5.162], [11.366, 6.91, 1.746], [0.954, 1.52, 6.834], [4.801, 5.485, 6.235], [8.877, 4.573, 8.747], [11.204, 4.947, 4.923], [10.978, 8.102, 0.217], [4.512, 8.726, 11.578], [10.729, 10.877, 4.276], [4.216, 4.792, 1.249], [1.81, 4.552, 5.354], [6.082, 2.325, 8.052], [3.685, 6.307, 3.048], [5.261, 10.863, 0.383], [1.11, 6.728, 3.532], [3.234, 3.67, 10.898], [1.831, 8.139, 11.555], [4.063, 0.132, 3.099], [5.708, 4.829, 2.788], [2.07, 8.225, 5.315], [2.88, 2.732, 6.496], [2.279, 0.348, 8.708], [9.538, 11.724, 8.008], [3.916, 3.722, 4.552], [1.45, 6.043, 7.1], [7.47, 5.942, 0.376], [9.34, 11.623, 1.462]], "N": [[9.748, 5.5, 11.004], [1.664, 1.909, 1.862], [2.687, 9.841, 9.792], [5.118, 9.637, 8.286], [9.303, 0.773, 10.259], [8.808, 4.028, 5.584], [0.695, 0.881, 4.283], [4.185, 7.386, 8.475], [1.769, 5.821, 8.052], [10.718, 2.375, 2.804], [1.922, 5.976, 1.164], [6.767, 0.988, 11.428], [9.706, 6.878, 5.555], [10.858, 5.955, 8.354], [2.16, 0.454, 11.35], [7.184, 11.27, 9.204], [11.793, 3.881, 0.684], [3.277, 0.353, 3.699], [4.024, 5.092, 6.757], [0.269, 10.23, 11.188], [9.949, 1.312, 5.362], [8.702, 2.46, 7.879], [8.895, 2.463, 0.662], [0.611, 5.247, 10.542], [10.531, 2.915, 10.23], [0.554, 7.991, 9.365], [1.279, 11.023, 1.913], [4.364, 1.461, 0.734], [4.562, 0.085, 9.936], [11.393, 1.052, 0.442], [2.561, 3.446, 11.626], [6.453, 5.695, 5.146]], "Si": [[9.516, 11.511, 4.843], [5.025, 7.571, 0.519], [8.186, 9.125, 2.677], [2.718, 1.859, 0.452], [5.19, 0.342, 11.542], [7.648, 11.235, 3.484], [11.216, 7.078, 6.461], [3.514, 9.012, 8.493], [11.227, 1.986, 4.402], [8.844, 5.1, 2.696], [7.218, 2.591, 0.109], [0.59, 6.273, 9.195], [0.027, 2.367, 1.5], [9.316, 5.846, 9.32], [5.499, 2.409, 1.711], [3.469, 5.832, 8.192], [6.484, 6.313, 11.003], [7.124, 1.598, 3.173], [2.792, 9.304, 4.575], [7.659, 7.48, 9.38], [9.409, 9.003, 9.58], [9.864, 1.872, 8.987], [5.775, 8.021, 7.974], [3.121, 3.99, 5.764], [6.213, 7.953, 2.483], [3.604, 6.079, 1.58], [1.413, 4.69, 0.136], [6.393, 7.391, 5.709], [9.051, 2.78, 2.371], [6.679, 5.779, 3.359], [7.889, 11.75, 10.715], [10.062, 1.719, 11.438], [6.274, 10.529, 5.195], [10.577, 9.426, 11.531], [6.519, 4.057, 10.275], [8.813, 10.412, 0.762], [8.339, 10.046, 6.168], [8.776, 2.326, 6.13], [7.155, 3.37, 8.131], [1.343, 9.033, 10.493], [5.565, 11.275, 8.643], [2.866, 11.582, 9.924], [5.254, 0.358, 6.444], [1.68, 9.428, 2.509], [9.777, 5.279, 4.834], [0.951, 7.114, 2.108], [11.233, 8.719, 8.191], [3.274, 11.53, 5.338], [8.544, 8.08, 5.061], [8.558, 10.668, 8.326], [1.164, 0.391, 5.904], [9.044, 6.147, 0.599], [1.749, 0.568, 2.966], [6.54, 2.058, 5.366], [5.065, 8.714, 4.359], [11.035, 4.327, 11.008], [0.753, 11.596, 0.287], [7.068, 4.28, 5.928]]}}, "structure_relaxed_by_dft": {"cubic_cell_side_angstrom": 11.835, "positions_angstrom": {"H": [[10.979, 1.375, 8.168], [5.115, 3.591, 10.333], [8.95, 7.634, 0.596], [2.648, 9.139, 7.345], [0.194, 11.144, 6.36], [11.826, 10.094, 8.047], [10.965, 5.051, 7.863], [3.8, 5.0, 9.402], [4.614, 3.371, 2.387], [11.671, 3.169, 5.209], [11.371, 6.798, 1.661], [0.99, 1.498, 6.887], [4.767, 5.563, 6.196], [8.846, 4.58, 8.695], [11.203, 4.939, 4.797], [10.998, 8.06, 0.163], [4.553, 8.766, 11.574], [10.683, 10.971, 4.175], [4.263, 4.839, 1.245], [1.84, 4.533, 5.335], [6.07, 2.374, 8.069], [3.716, 6.371, 3.058], [5.318, 10.836, 0.422], [0.949, 6.664, 3.567], [3.231, 3.655, 10.915], [1.868, 8.093, 11.588], [4.009, 0.008, 3.094], [5.7, 4.77, 2.839], [2.128, 8.213, 5.457], [2.945, 2.704, 6.457], [2.275, 0.318, 8.724], [9.586, 11.707, 7.989], [3.964, 3.744, 4.516], [1.489, 6.064, 7.11], [7.461, 5.918, 0.428], [9.435, 11.623, 1.532]], "N": [[9.744, 5.498, 10.993], [1.667, 1.907, 1.879], [2.717, 9.811, 9.815], [5.151, 9.619, 8.303], [9.308, 0.79, 10.241], [8.804, 4.077, 5.553], [0.706, 0.928, 4.326], [4.235, 7.356, 8.45], [1.802, 5.802, 8.058], [10.709, 2.37, 2.816], [1.919, 5.935, 1.221], [6.768, 0.987, 11.413], [9.788, 6.937, 5.442], [10.889, 5.917, 8.403], [2.167, 0.422, 11.384], [7.214, 11.26, 9.209], [11.782, 3.864, 0.682], [3.261, 0.325, 3.708], [4.063, 5.076, 6.744], [0.294, 10.208, 11.199], [9.906, 1.345, 5.341], [8.68, 2.486, 7.873], [8.886, 2.448, 0.655], [0.639, 5.24, 10.569], [10.524, 2.93, 10.215], [0.599, 7.963, 9.377], [1.177, 11.05, 1.963], [4.374, 1.435, 0.745], [4.571, 0.05, 9.958], [11.393, 1.059, 0.429], [2.573, 3.427, 11.658], [6.482, 5.729, 5.138]], "Si": [[9.469, 11.554, 4.798], [5.001, 7.582, 0.51], [8.135, 9.191, 2.651], [2.719, 1.835, 0.47], [5.2, 0.308, 11.561], [7.548, 11.274, 3.489], [11.354, 7.155, 6.272], [3.54, 8.984, 8.508], [11.227, 2.011, 4.423], [8.805, 5.103, 2.662], [7.216, 2.588, 0.097], [0.616, 6.243, 9.202], [0.032, 2.353, 1.509], [9.341, 5.83, 9.283], [5.486, 2.42, 1.696], [3.502, 5.799, 8.192], [6.531, 6.357, 11.041], [7.085, 1.645, 3.188], [2.692, 9.215, 4.504], [7.721, 7.491, 9.382], [9.489, 8.998, 9.523], [9.863, 1.897, 8.968], [5.818, 8.014, 7.962], [3.161, 3.982, 5.738], [6.191, 7.955, 2.481], [3.585, 6.095, 1.597], [1.421, 4.674, 0.176], [6.416, 7.435, 5.66], [9.052, 2.78, 2.368], [6.656, 5.769, 3.347], [7.916, 11.756, 10.723], [10.074, 1.731, 11.427], [6.238, 10.504, 5.205], [10.607, 9.397, 11.502], [6.518, 4.094, 10.3], [8.898, 10.452, 0.772], [8.331, 10.069, 6.149], [8.764, 2.377, 6.114], [7.15, 3.41, 8.151], [1.378, 8.996, 10.527], [5.582, 11.269, 8.651], [2.865, 11.559, 9.951], [5.205, 0.326, 6.448], [0.946, 9.465, 2.85], [9.781, 5.309, 4.76], [0.92, 7.141, 2.145], [11.331, 8.693, 8.148], [3.214, 11.415, 5.318], [8.586, 8.135, 5.002], [8.586, 10.666, 8.313], [1.138, 0.37, 5.934], [9.083, 6.169, 0.587], [1.72, 0.547, 2.981], [6.508, 2.071, 5.4], [4.988, 8.702, 4.35], [11.055, 4.329, 11.003], [0.748, 11.571, 0.336], [7.062, 4.303, 5.928]]}}, "run_times": ["melt and quenches on learned NEPs in LAMMPS, and an anneal on PET-MAD-S 1.6, 6 runs (122 to 126 atoms): 8,137 to 10,302 s each on 4 vCPUs (AMD EPYC).", "r²SCAN+rVV10 relaxation in VASP, 6 runs (122 to 126 atoms): 497 to 2,784 s each on 16 vCPUs (AMD EPYC, Intel Xeon).", "r²SCAN response to a field in VASP, 4 runs (122 to 126 atoms): 1,064 to 2,047 s each on 16 vCPUs (AMD EPYC, Intel Xeon).", "r²SCAN+rVV10 force constants in VASP, 4 runs (122 to 126 atoms): 581 to 1,123 s each on 16 vCPUs (AMD EPYC, Intel Xeon).", "r²SCAN+rVV10 elastic constants in VASP, 6 runs (122 to 126 atoms): 1,141 to 2,626 s each on 16 vCPUs (AMD EPYC, Intel Xeon).", "HSE06 levels in VASP, 4 runs (122 to 126 atoms): 110 to 156 s each on 16 vCPUs (AMD EPYC, Intel Xeon).", "r²SCAN optical spectrum in VASP, 4 runs (122 to 126 atoms): 651 to 954 s each on 16 vCPUs (AMD EPYC).", "r²SCAN response to a field in VASP (again, by damped steps, as the Born charges had missed their sum rule) (122 atoms): 4,852 s on 16 vCPUs (AMD EPYC)."]}